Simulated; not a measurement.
{"defect": "interstitial H", "place": "2.9 Å into the amorphous SiO₂ from interface 2, GaN(1-100) under SiO₂", "stack": "SiO₂ on GaN(1-100)", "series": ["interstitial H in a stack of SiO₂ on GaN(1-100), by its depth at interface 2, GaN(1-100) under SiO₂"], "model": "The clean cell has 269 atoms and is 12.7 × 10.4 Å in the plane. It repeats 13 Å of GaN and 12 Å of amorphous SiO₂, with no vacuum. In the plane the GaN has r²SCAN's lattice constant (a = 3.184 Å). The film is one small, fully bonded network of about 2.2 g/cm³, which stands in for the glass. Each face has seven Ga–O and seven N–Si bonds to the film. The cell is one of 48 networks that were annealed by switching bonds under a model of springs, with four H atoms on chosen sorts of site. The learned potential PET-MAD relaxed the lowest, and r²SCAN chose among eight for a low energy, a clean gap, a small field in the channel and a usual density. The cell was aged until 47 anneals and pushes with PET-MAD proposed nothing that r²SCAN put 0.01 eV lower. r²SCAN then relaxed its atoms and its period. A real interface has many local structures, and this is only one.", "method": "Plane-wave PAW DFT in our DFT code, with waves that fade out about a cutoff of 510 eV and end at 561, the one k-point (¼, ¼, ¼) and 0.01 eV of Gaussian smearing. The meta-GGA r²SCAN and the screened hybrid HSE06 each relaxed all the atoms, at a fixed lattice. The learned potential PET-MAD, which knows no charge, relaxed 74 starts near this site and proposed 25 forms. Rough neutral single points, and then the relaxed states' orbitals, suggested which charges could be stable with the Fermi level between about -1.2 and 4.8 eV on HSE06's scale below. No charge past ±4 was tried, nor past ±2 in a cell that differs from the clean one only by an O atom or an added H. r²SCAN relaxed the likeliest forms, and some that were built by rule, with the charge +1, 0 or −1. In each charge that it held, it also relaxed any new form among the lowest two that another learned potential found from those forms and 32 or more distortions. That search had two rounds, whose starts and forms are counted together, repeats included. The second had more and other distortions, and handed up to twice as many forms to r²SCAN. HSE06 relaxed the lowest of them and further starts, with the charge +1, 0 or −1. Each charge's lowest state was then solved again, in every functional, with a free spin and a search for lower electronic states. A charge counts only if it stays at the defect. Its periodic images are removed by this study's own solution of Komsa and Pasquarello's model, with a Gaussian charge and a fitted dipole between layers of calculated permittivity, lined up at the far atoms. As a check, HSE06 relaxed each state again in a cell of twice the area, without that search. A layer's band edges are calculated apart, in the same functional on a k-mesh, and lined up by the potential at its inner atoms. They are the bulk material's, and lack a thin layer's confinement, though a monolayer's are those of the lone sheet. A crystal's have r²SCAN's shift from spin–orbit coupling, which nothing else has, and a glass's lie in the tails of its bands. No energy has vibrations or temperature.", "known_errors": "Against 10 measured levels of dangling bonds at Si and SiC under SiO₂, HSE06 was 0.58 eV off on average (28% of the gap). That failed our check, as it did no better between like cases than predicting no change. On Si its +1/0 levels were on average 0.31 eV too low (28%), and its 0/−1 levels 0.13 eV too high (12%). On the hollow site, which was tried afterwards, its +1/0 level was 0.43 eV too low (13%), and its 0/−1 level 0.92 eV too high (28%). Against 46 measured levels of main-group defects in bulk crystals, placed in the middle of such stacks' channels, HSE06 gave a value for 43, and was 0.13 eV off on average (7% of the gap). That missed our marks, but beat predicting no change between like cases. Against 24 measured levels of transition metals placed likewise, HSE06 was 0.18 eV off on average (13% of the gap). That passed our check. Against 9 measured levels in insulators, which are less surely assigned, HSE06 gave a value for 7, and was 0.54 eV off on average (8% of the insulator's calculated gap), mostly too low. That missed our marks, but beat predicting no change between like cases. Against 36 measured valence offsets at insulators, HSE06 was 0.73 eV off on average (36% of their size), mostly too low. That missed our marks, but beat predicting no change between like cases. HSE06's isotropic hyperfine couplings were a median of 22% from 9 measured ones. That missed our marks, but beat predicting no change between like cases. A 4×4 k-mesh moved r²SCAN's formation energies of seven defects by up to 0.03 eV (about 1%) in a stack on Si that is 12 Å wide, and a Si vacancy's by 0.18 eV (about 5%) in one of 11 Å. The search for forms had one round unless the method says two, and it can miss a lower one, above all in a glass. After one round, a harder search put some charge over 0.1 eV lower in r²SCAN in 18 of 70 random defects, by 0.55 eV on average (19% of those formation energies) and up to 1.3. After two, a third round did so in 8 of 50 others, by 0.47 eV on average (23% of those formation energies) and up to 1.0. A state with fewer than two unpaired electrons had our DFT code's light search for lower electronic states, and its standard one lowered none of 180 such states. In 139 defects, VASP's r²SCAN levels on the same structures differed by 0.02 eV on average (0.8% of the first layer's HSE06 gap).", "notes": ["In charge 0 the atoms ended in different forms in HSE06 and r²SCAN, so part of their difference is one of structure.", "The defect may have further levels in its own layer's wider gap, since a charge whose orbital lies in the bands of GaN can't be kept on it here.", "In charge +1 it lies 1.2 Å into the amorphous SiO₂ from interface 2, GaN(1-100) under SiO₂.", "In charge −1 it lies 0.6 Å into the amorphous SiO₂ from interface 2, GaN(1-100) under SiO₂.", "At a level outside the gap of GaN, one of the two charges would in time give its carrier to those bands. It stays at the defect here, since this thin cell's gap is wider or its own atoms hold it."], "conventions": "Edges, levels and orbitals count from each functional's own valence edge of GaN, where that layer comes nearest to the defect. A formation energy has the Fermi level there, and exchanges atoms with H₂ molecules. Atoms keep their numbers in the clean stack. The near atoms' places count from the defect's centre, with z across the layers. Each is at its periodic image nearest that, so a bond may cross the cell's edge. An IAO charge is an atom's charge in our DFT code's intrinsic atomic orbitals. A distortion includes any shift of whole layers against each other, which so small a cell can exaggerate.", "band_edges_eV": {"HSE06": {"GaN": {"valence": 0.0, "conduction": 3.21}, "amorphous SiO₂": {"valence": -1.18, "conduction": 6.29}}, "HISS": {"GaN": {"valence": 0.0, "conduction": 4.06}, "amorphous SiO₂": {"valence": -1.41, "conduction": 7.13}}, "TASK": {"GaN": {"valence": 0.0, "conduction": 3.11}, "amorphous SiO₂": {"valence": -1.0, "conduction": 7.5}}, "r²SCAN": {"GaN": {"valence": 0.0, "conduction": 2.36}, "amorphous SiO₂": {"valence": -0.9, "conduction": 5.47}}, "G₀W₀ from HSE06, in the bulk crystal, on HSE06's scale, with no like correction to the defect's levels": {"known_error": "G₀W₀'s edges aren't shown to be better than the hybrids'. It has no vertex terms or vibrations, its gap of Si is 1.41 eV, or 26% over the 1.12 measured at room temperature, and a start from r²SCAN made seven crystals' gaps 6 to 15% narrower.", "GaN": {"valence": -0.8, "conduction": 3.11}}}, "lowest held charges as the Fermi level rises through the gap of GaN": {"HSE06": ["+1"], "r²SCAN": ["+1"]}, "charge_transition_levels": [{"charges": "+1/0", "eV": {"HSE06": 4.93, "HISS": 5.32, "TASK": 4.16, "r²SCAN": 4.3}, "against GaN": {"over the conduction edge": ["HSE06", "HISS", "TASK", "r²SCAN"]}, "in_HSE06": {"both_charges_can_be_the_lowest": false, "mass_weighted_distortion_angstrom_root_u": 4.3, "note": "The two charges differ in their bonds, so the distortion and any relaxation energy include that rebonding, which may have a barrier.", "from the edges of GaN, eV": {"over_valence": 4.93, "under_conduction": -1.72}, "from the edges of amorphous SiO₂, eV": {"over_valence": 6.11, "under_conduction": 1.36}, "eV in a cell of twice the area": 4.94}}, {"charges": "+1/−1", "against GaN": {"over the conduction edge": ["HSE06", "HISS", "TASK", "r²SCAN"]}, "in_HSE06": {"both_charges_can_be_the_lowest": true, "mass_weighted_distortion_angstrom_root_u": 6.6, "note": "The two charges differ in their bonds, so the distortion and any relaxation energy include that rebonding, which may have a barrier.", "from the edges of GaN, eV": {"under_conduction": -0.45}, "from the edges of amorphous SiO₂, eV": {"over_valence": 4.84, "under_conduction": 2.63}, "eV in a cell of twice the area": 3.65}}, {"charges": "0/−1", "against GaN": {"in the gap": ["HSE06", "HISS", "TASK", "r²SCAN"]}, "in_HSE06": {"both_charges_can_be_the_lowest": false, "mass_weighted_distortion_angstrom_root_u": 5.3, "note": "The two charges differ in their bonds, so the distortion and any relaxation energy include that rebonding, which may have a barrier.", "from the edges of GaN, eV": {"under_conduction": 0.82}, "from the edges of amorphous SiO₂, eV": {"over_valence": 3.57, "under_conduction": 3.9}, "at the fixed atoms of charge −1": {"vertical_level_eV": 0.62, "relaxation_energy_eV": 1.77}, "eV in a cell of twice the area": 2.36}}], "charge_states": [{"in_HSE06": {"atoms": [{"bonds_angstrom": {}}]}}], "agreement_of_the_functionals": {"formation_energies_of_one_sign": "3 of 3"}, "run_times": ["r²SCAN relaxation in our DFT code, 14 runs (269 to 270 atoms): 61 to 836 s each on 16 vCPUs (AMD EPYC, AMD EPYC 9755, Intel Xeon, Intel Xeon 6975P-C).", "search of the defect's forms with the learned potential PET-MAD, 2 runs (270 atoms): 274 to 396 s each on 16 vCPUs (Intel Xeon).", "r²SCAN single point with a search for lower states in our DFT code (269 atoms): 144 s on 16 vCPUs (AMD EPYC).", "r²SCAN rough single points on the proposed forms in our DFT code, 7 runs (270 atoms): 36 to 222 s each on 16 vCPUs (AMD EPYC, AMD EPYC 9755, Intel Xeon 6975P-C).", "relaxations with a learned potential, and not DFT, 6 runs (270 atoms): 6 to 18 s each on one shared H100.", "r²SCAN relaxation in our DFT code, 16 runs (270 atoms): 11 to 25 s each on one H100.", "r²SCAN single point with a search for lower states in our DFT code, 5 runs (270 atoms): 13 to 15 s each on one H100.", "HSE06 relaxation in our DFT code (269 atoms): 459 s on 16 vCPUs (AMD EPYC).", "HSE06 single point with a search for lower states in our DFT code (269 atoms): 43 s on one H200.", "HSE06 relaxation in our DFT code, 6 runs (270 to 539 atoms): 16 to 63 s each on one H100.", "HSE06 single point with a search for lower states in our DFT code, 4 runs (270 atoms): 42 to 46 s each on one H100.", "HISS single point with a search for lower states in our DFT code, 3 runs (270 atoms): 58 s each on one H100.", "HISS single point with a search for lower states in our DFT code (269 atoms): 66 s on one H200.", "TASK single point with a search for lower states in our DFT code, 3 runs (270 atoms): 13 to 17 s each on one H100.", "TASK single point with a search for lower states in our DFT code (269 atoms): 142 s on 16 vCPUs (AMD EPYC).", "HSE06 relaxation in our DFT code (538 atoms): 42 s on one H200."]}